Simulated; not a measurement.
{"formula": "C12H26Cl2N2O4Pd", "space_group": "P-1", "property": "band gap", "method": {"name": "HSE06, without phonons or spin–orbit coupling, but for the values that name the coupling", "program": "dft", "known_error": ""}, "notes": ["If this gap lies between the filled and the empty d levels of Pd, excitations within that shell can absorb light far below it.", "Coordinates of k are in the reciprocal axes of the conventional cell."], "values": {"band_gap_eV": 3.99, "gap_type": "indirect", "valence_top_at": "zone-boundary point k = (0, 0.5, 0.5)", "conduction_bottom_at": "Γ", "least_direct_gap_eV": 4.05, "least_direct_gap_at": "Γ", "band_gap_with_spin_orbit_eV": 3.94}, "structure": {"cell": {"a": 6.521, "b": 7.73, "c": 7.763, "alpha": 84.04, "beta": 81.16, "gamma": 87.53}, "sites": [["N", "2i", 0.257, 0.8539, 0.9033], ["H", "2i", 0.0328, 0.5103, 0.6484], ["H", "2i", 0.0604, 0.022, 0.6346], ["H", "2i", 0.1168, 0.373, 0.8253], ["H", "2i", 0.1354, 0.6074, 0.9744], ["H", "2i", 0.205, 0.2923, 0.4445], ["H", "2i", 0.2003, 0.7322, 0.6863], ["H", "2i", 0.2669, 0.9784, 0.4644], ["H", "2i", 0.3253, 0.5374, 0.234], ["H", "2i", 0.3745, 0.3997, 0.555], ["H", "2i", 0.3781, 0.922, 0.9288], ["H", "2i", 0.4089, 0.6105, 0.9344], ["H", "2i", 0.41, 0.7559, 0.2087], ["H", "2i", 0.4565, 0.8071, 0.6738], ["Pd", "1a", 0, 0, 0], ["C", "2i", 0.07, 0.375, 0.6955], ["C", "2i", 0.2276, 0.9993, 0.6034], ["C", "2i", 0.2503, 0.3055, 0.573], ["C", "2i", 0.2694, 0.6774, 0.9962], ["C", "2i", 0.2854, 0.6729, 0.1894], ["C", "2i", 0.2918, 0.8393, 0.7112], ["O", "2i", 0.1053, 0.7296, 0.2981], ["O", "2i", 0.335, 0.145, 0.6404], ["Cl", "2i", 0.2215, 0.1768, 0.108]], "relaxed_in": "r²SCAN+rVV10", "starting_structure": "a measured one from the Crystallography Open Database"}, "ground_state": {"method": "r²SCAN+rVV10", "program": "dft", "energy_above_hull_meV_per_atom": 202, "band_gap_eV": 2.48, "magnetic_order": "none"}, "notes_on_the_results": {"notes": ["The gap with spin–orbit coupling is HSE06's, less the 0.05 eV that the coupling takes from the gap in r²SCAN on this structure."]}, "run_times": {"this_property": ["HSE06 single point with band energies (47 atoms, 36 k-points, bands at 6 k-points): 34 s on 32 vCPUs (AMD EPYC).", "r²SCAN single point, 2 runs (47 atoms): 8 s (36 k-points) and 16 s (112 k-points) on 16 vCPUs (AMD EPYC).", "r²SCAN single point with band energies, 2 runs (47 atoms, 36 k-points): 9 s (bands at 14 k-points) and 14 s (bands at 110 k-points) on 16 vCPUs (AMD EPYC).", "r²SCAN+SOC single point with band energies (47 atoms, 36 k-points, with a search for the band edges over many further k-points): 29 s on 16 vCPUs (AMD EPYC).", "Together these used 38 vCPU-minutes.", "Of these, the runs added for a study of the band edges with spin–orbit coupling (methods run: r²SCAN, r²SCAN+SOC) used 20 vCPU-minutes.", "A calculation may also rest on runs that weren't added for it."]}}